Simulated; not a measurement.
{"formula": "Hf2TiNi4Sb4", "space_group": "I-42m", "property": "refractive index and optical absorption", "method": {"name": "r²SCAN by independent particles, moved to HSE06's gap, without excitons, local fields, phonons or spin–orbit coupling", "program": "dft", "known_error": "In our tests on 54 crystals with direct gaps over 1.2 eV, it missed the refractive index measured below the gap by 3% on average, while Abbe numbers were about a quarter too high, and absorption near the edge was often only half the measured."}, "notes": ["If p, d or f levels of Sb form a band edge, spin–orbit coupling mixes them, which can brighten a weak or forbidden transition, though not one that parity forbids, and can shrink the spread between polarisations.", "The onsets share the error of HSE06's gap. In our tests on eight compounds of Cr, Fe, Co or Ni without moments, HSE06's gap was always wider than the measured one, by 0.5 to 2.3 eV, about as much as it lay above plain r²SCAN's."], "caution": "The crystal's structure or ground state is in some doubt; see the notes after the results.", "values": {"refractive_index_at_long_wavelengths": 4.22, "electronic_permittivity": 17.8, "refractive_index_at_589_nm": 4.88, "refractive_index_at_589_nm_by_polarisation": {"across c": 4.98, "along c": 4.68}, "birefringence_at_long_wavelengths": 0.068, "birefringence_at_589_nm": 0.297, "abbe_number": null, "onset_of_direct_absorption_at_1_per_μm_eV": 1.32, "onset_above_band_gap_eV": 0.6, "onset_of_direct_absorption_at_10_per_μm_eV": 1.63, "direct_absorption_at_589_nm_per_μm": 58, "efficiency_of_an_ideal_solar_cell_0.5_μm_thick_by_direct_absorption_percent": 15.5}, "structure": {"cell": {"a": 5.988, "c": 11.842}, "sites": [["Hf", "4d", 0, 0.5, 0.25], ["Ti", "2a", 0, 0, 0], ["Ni", "8i", 0.2344, 0.2344, 0.1264], ["Sb", "4c", 0, 0.5, 0], ["Sb", "4e", 0, 0, 0.2637]], "relaxed_in": "r²SCAN", "starting_structure": "a calculated one from the Open Quantum Materials Database"}, "ground_state": {"method": "r²SCAN", "program": "dft", "energy_above_hull_meV_per_atom": 9, "magnetic_order": "none"}, "notes_on_the_results": {"notes": ["Every transition is moved up by 0.16 eV, which makes the least direct gap 1.08 eV, as in HSE06. The band gap in HSE06 is 0.72 eV, and without phonons nothing is absorbed between the two.", "The transition across r²SCAN's least direct gap, at Γ, is weak: its Kane energy 2|p|²/m is 0.02 eV, as a mean over polarisations (0.03 across c and 0.00 along c). That is summed over the 3 transitions within about 0.03 eV of the lowest. The first transition at that point whose mean Kane energy is 1 eV or more lies 1.41 eV higher.", "Some polarisation reaches 1 per μm at 1.26 eV, and at 1.35 eV all of them do, a spread of 0.09 eV. By axis, it is first reached at 1.26 eV across c and 1.35 eV along c.", "Up to 8 eV, the mean ε₂, smoothed, has a peak of 25 at 2.1 eV.", "Light of 589 nm lies above the direct gap, so the index there is the real part of a complex one, which we haven't tested and which can change fast with the wavelength. The mean index doesn't rise from 656 nm to 486, where it is 5.58 and 3.96, so it has no Abbe number.", "Sunlight (AM1.5G) offers 59.3 mA/cm² above the band gap of 0.72 eV, of which a film 500 nm thick on a mirror, with no reflection at its front, absorbs 38.7 by direct transitions. With only the radiative loss of a perfect absorber with that gap, a film's efficiency would be 15.5%. With so indirect a gap a real film also absorbs with a phonon's help, as silicon does, and could be far more efficient.", "The remaining notes are on the crystal's structure and ground state.", "Without spin–orbit coupling, a narrow gap in r²SCAN of a compound of Sb, Te, Hg or Tl can be too wide as well as too narrow."]}, "run_times": {"this_property": ["HSE06 single point with band energies (11 atoms, 75 k-points, bands at 6 k-points): 82 s on 16 vCPUs (AMD EPYC).", "r²SCAN single point with independent-particle optics, 2 runs (11 atoms, 147 k-points): 41 s (1 k-point for the optics, 51 empty bands) and 9.9 min (77 empty bands) on 4 vCPUs (AMD EPYC).", "Together these used 64 vCPU-minutes."]}}